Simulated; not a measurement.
{"formula": "CuH", "space_group": "P6_3mc", "property": "lattice thermal conductivity", "of": {"temperature_K": 600}, "method": {"name": "the phonons' Boltzmann equation with three-phonon, four-phonon and isotope scattering, and wave-like tunnelling between branches, on forces from r²SCAN", "program": "The DFT code, phono3py 4.13 and FourPhonon 1.3, with our own scripts for the force constants", "known_error": "In our tests near 300 K, some in PBEsol, crystals that were too anharmonic for this method or had imaginary modes came out at 0.3 to 4 times the measured value."}, "notes": ["Wavevectors q are in the reciprocal axes of the conventional cell."], "caution": "Some of these results are doubtful; see the notes after them.", "values": {"conductivity_W_per_m_K": null}, "structure": {"cell": {"a": 2.83, "c": 4.539}, "sites": [["Cu", "2b", "1/3", "2/3", 0], ["H", "2b", "1/3", "2/3", 0.3802]], "relaxed_in": "r²SCAN", "starting_structure": "a measured one from the Crystallography Open Database"}, "ground_state": {"method": "r²SCAN", "program": "dft", "energy_above_hull_meV_per_atom": 116, "magnetic_order": "none"}, "notes_on_the_results": {"notes": ["The conductivity isn't settled, since in displacements as large as thermal motion's at 600 K the cubic forces are 57.6% of the harmonic ones, and we trust force constants of the lattice at rest only up to 30%. The fitted force constants give no imaginary phonon.", "Its phonons' widths are on average 61.1% of their frequencies, counting none as over 100%, where we trust this perturbation theory only up to 8%. Without four-phonon scattering, whose calculated rates are unsure once they are so high, the mean width would be 12.3%. The solution itself came to 0.79 W/(m K), as a mean over directions. That and the figures below may be far off, and count as no values. In our tests, crystals that were too anharmonic mostly came out at 0.4 to 0.9 times their measured conductivities, but CuI at 4 times. The force constants were fitted to the forces in 108 randomly displaced supercells, with Born charges found by perturbation theory with r²SCAN.", "By direction, the solution came to 0.78 W/(m K) in the plane of a and b, and 0.81 along c.", "The heat capacity is 4.13 MJ/(m³ K). In displacements as large as classical thermal motion's, the cubic forces are 58% of the harmonic ones. The strongest bonds set that figure, which says little of a loosely held atom. Over all the modes, most of which carry little heat, the phonons' widths are on average 61.1% of their frequencies, and would be 12.3% without four-phonon scattering. Four-phonon collisions make 63% of the scattering of those that carry the heat.", "Half of the heat is carried by phonons below 62 cm⁻¹, and nine tenths below 158, in a spectrum that reaches 1202 and whose widest gap runs from 174 to 915. Half is carried by free paths of over 0.78 nm, in modes that hold 1.2% of the heat capacity. Half is carried by phonons that are faster than 2.1 km/s, and half by those that live longer than 0.37 ps. These medians follow whichever modes still carry the heat, so more scattering can raise them.", "By frequency, in steps of 200 cm⁻¹ from zero, the shares of the heat are 92, 0, 0, 0, 1 and 7%. By branch, counted from the lowest at each wavevector, the first 6 carry 16, 22, 22, 5, 25 and 2%, and the other 6 together 8%.", "These are the 8 modes with the largest shares of the heat on this mesh of 3,971 wavevectors, each with its number of equivalent wavevectors, its frequency, speed and lifetime, and their joint share: branch 3 at q = (1/19, 0, 1/11), ×12, 47 cm⁻¹, 4.5 km/s, 1.0 ps, 6.2%; branch 3 at q = (1/19, 0, 0), ×6, 34 cm⁻¹, 4.6 km/s, 1.1 ps, 3.9%; branch 2 at q = (1/19, 0, 0), ×6, 16 cm⁻¹, 2.2 km/s, 4.5 ps, 3.9%; branch 1 at q = (1/19, 0, 1/11), ×12, 21 cm⁻¹, 2.0 km/s, 2.9 ps, 3.4%; branch 3 at q = (0, 0, 1/11), ×2, 32 cm⁻¹, 4.6 km/s, 2.6 ps, 3.3%; branch 2 at q = (1/19, 0, 1/11), ×12, 22 cm⁻¹, 2.1 km/s, 1.9 ps, 2.5%; branch 1 at q = (1/19, 0, 0), ×6, 16 cm⁻¹, 2.1 km/s, 3.1 ps, 2.4%; branch 5 at q = (2/19, 1/19, 2/11), ×24, 100 cm⁻¹, 3.0 km/s, 0.39 ps, 1.6%. The modes nearest Γ also stand for the longer waves that the mesh misses, so their shares, and those of the lowest frequencies, depend on the mesh. The four-phonon rates are sampled at random, so the lifetime and share of a mode that is scattered mostly that way can be far off.", "It would be the same with one isotope of each element, and the same by relaxation times. Tunnelling between modes gives 74% of it, or 0.58 W/(m K), which is left out of the shares of the heat above. Our own correction for the longest sound waves, which phono3py's mesh samples poorly, gives 3% of the conductivity. In grains of 100 nm, whose walls scatter every phonon, it is 0.78 W/(m K), or 99% as much. That includes 0.58 W/(m K) of tunnelling, which was calculated again with the walls' scattering added to the modes' widths. Of the heat in those grains, tunnelling aside, half is carried below 65 cm⁻¹ and nine tenths below 159, and the lowest three branches carry 59%. With tunnelling, the conductivity within such a grain is 0.78 W/(m K) along a, 0.78 along b and 0.80 along c. Tunnelling isn't calculated again for the mean value with one isotope of each element, but is held at 0.58 W/(m K). No value is given without four-phonon scattering, since it came out over three times as high or unphysical, as can happen where a mode has almost no three-phonon decay on the mesh.", "By the fitted force constants, the lowest optical mode at Γ is 91 cm⁻¹, moving the atoms mostly perpendicular to c, with 99% of its kinetic energy on Cu; and the lowest mode of the waves that double the cell, at M, is 45 cm⁻¹, with 99% of its kinetic energy on Cu. A mode can be low because its atoms are heavy, so these shares needn't show which atom is held most loosely.", "At 600 K its phonons are strongly damped. Heat then also shifts their frequencies, which is left out, and can change the value by a third or more. The widths and the four-phonon share may be too high, and the conductivity too low, since the crystal has stiff bonds, with phonons up to 1202 cm⁻¹, and where such bonds swing, as in a molecular ion, this method can overstate four-phonon scattering. Hydrogen's zero-point motion is large, and its effect on the force constants is left out. In our test, r²SCAN gave LiH 1.5 times its measured conductivity, and NaH 3 times a pressed pellet's.", "A separate calculation of its harmonic spectrum, by frozen waves, found no imaginary mode at its own wavevectors.", "The remaining notes are on the crystal's structure and ground state.", "Its volume ends 6% smaller than in the measured structure from which it began, which is beyond the usual error.", "Learned potentials relaxed some other structures of this formula and put them higher, and DFT didn't calculate them, so one may still be lower.", "At its size, the gap in r²SCAN is typically 20 to 40% too narrow, by our tests, and can be under half the real one."]}, "run_times": {"this_property": ["Drawing of randomly displaced supercells: 1 s on 4 vCPUs (AMD EPYC).", "r²SCAN single point, 108 runs: from 6 s (16 atoms, 3×3×3 k-mesh) to 17 s (32 atoms, 24 k-points) on 4 vCPUs (AMD EPYC), summing to 21 min.", "r²SCAN single point, 4 runs (32 atoms, 60 k-points): 9 to 12 s each on 16 vCPUs (AMD EPYC), summing to 42 s.", "r²SCAN DFPT permittivity and Born charges with their ground state (4 atoms, 600 k-points, 2,560-point k-mesh for the density and further k-points of its own for the field's response): 55 s on 4 vCPUs (AMD EPYC).", "phono3py and FourPhonon, phonon Boltzmann transport with three-phonon scattering and randomly sampled four-phonon processes, after a fit of force constants to given forces (4 atoms, 3,971 three-phonon q-points): 3.7 min on 16 vCPUs (Intel Xeon).", "Together these used 2.6 vCPU-hours."]}}